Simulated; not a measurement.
{"material": "A free film of polar orthorhombic (Pca2₁) Hf0.5Zr0.5O2 with (101) faces, 8 layers of cations thick, at its crystal's own lattice, with 1 × (OH⁻ added on the polarisation's positive face and H⁺ added on its negative one) in the cell", "series": ["A free film of a compound in the phase polar orthorhombic (Pca2₁) with (101) faces, 8 layers of cations thick, at its crystal's own lattice, with 1 × (OH⁻ added on the polarisation's positive face and H⁺ added on its negative one) in the cell. What changes is the compound.", "A free film of polar orthorhombic (Pca2₁) Hf0.5Zr0.5O2 with (101) faces, 8 layers of cations thick, at its crystal's own lattice. What changes is what cancels the polarisation's bound charge.", "A free film of polar orthorhombic (Pca2₁) Hf0.5Zr0.5O2 with (101) faces, at its crystal's own lattice, with 1 × (OH⁻ added on the polarisation's positive face and H⁺ added on its negative one) in the cell. What changes is the thickness.", "A free film of polar orthorhombic (Pca2₁) Hf0.5Zr0.5O2 with (101) faces, 8 layers of cations thick, with 1 × (OH⁻ added on the polarisation's positive face and H⁺ added on its negative one) in the cell. What changes is the strain.", "A free film of polar orthorhombic (Pca2₁) Hf0.5Zr0.5O2 with (101) faces, 8 layers of cations thick, at its crystal's own lattice, with n × (OH⁻ added on the polarisation's positive face and H⁺ added on its negative one) in the cell. What changes is the number n."], "method": "Plane-wave PAW DFT in VASP 6.6.1, with static nuclei and a 600 eV cutoff, on a neutral periodic film of Zr8Hf8O33H2 with 14 Å of vacuum and a dipole correction. It was cut from the crystal's r²SCAN+rVV10 structure (indexed on a cell of 5.248, 5.039 and 5.061 Å at 90.0°, 90.2° and 90.0°), with a face of 5.039 × 7.304 Å at 90.0°. Hf and Zr fill alternate planes, which cross the film. Energies are on a 2×1 k-mesh that is shifted off Γ. Levels are on a 2×2 one with Γ, which can miss a band's edge, and so are HSE06's energies, as differences from r²SCAN+rVV10's. One-shot HSE06 is HSE06's energy and levels on r²SCAN+rVV10's orbitals, without self-consistency. There is no vibrational energy, substrate or electrode. The learned potential PET-MAD, with an electrostatic term of ours, relaxed 881 arrangements of a face on 1 cut of the crystal, with the inside held, and then 43 whole films. It also relaxed 1 start made from the forms that like films take at another thickness or strain, in a smaller cell or in a like compound, or from its own with Hf and Zr exchanged. With steps from PET-MAD, r²SCAN+rVV10 relaxed 3 structures, and this is the lowest that keeps the phase. The others ended +0.16 and +0.24 eV from it. No larger cell was searched, and no other phase unless this film or a like one fell into it. Every atom was free, with no symmetry. The other functionals' values are single points on that structure and on its crystal's. By our own marks, a film keeps its phase if at most a twentieth of its middle layers' bonds break, as few are new, and as vectors they lie within 0.35 Å of the crystal's on average. A bond that moves by over 1.2 Å counts as broken.", "known_errors": ["We have no measured energy for this sort of ending.", "The crystals' ionisation energies in HSE06, one-shot or self-consistent, against 9 from photoemission on oxides and GaN: 7% off on average (our mark is 10%), and 3 are too large in size; the changes between them are 71% off (mark 50%), and 24 of 27 go the right way. This missed our marks.", "A search with twice the effort, from another seed, found a lower form, by over 0.02 J/m², in 3 of 34 films with an ending or moved ions that keep their phase. The largest gain was 0.09 J/m², or 8% of their mean surface energy.", "The records give the forms so found, but a film with no such start may have missed as much.", "With hydrogen on the faces, the levels depend on which of several nearly tied arrangements is lowest. In 33 of our first 94 watered films with several forms, those within 0.1 eV of each other differed by over 0.5 eV in the vacuum's step, and by up to 1.9 eV, or 30% of an ionisation energy.", "In PBEsol, Quantum ESPRESSO's energies for each area differ from VASP's by 1.1% on average, in 82 of our bare films.", "On average over the 306 of our bare Hf0.5Zr0.5O2 films that had both, one-shot HSE06 differs from self-consistent HSE06 by 0.2% in the energy for each area, +0.05 eV (+0.6%) in the ionisation energy and +0.13 eV (+2.4%) in the gap."], "doubts": ["Some of these results are doubtful; see the notes after them."], "thickness_at_the_crystal's_density_nm": 1.45, "r²SCAN+rVV10_phase": "Of the 81 bonds that its middle has as cut, it has broken 0, and it has made 0 new. As vectors they lie 0.12 Å from the crystal's. The coordination there is 6.8. So it keeps its phase.", "energies": {"about": "The film's energy over that of its crystal and the gases, for the area of its two faces, so it's their mean. The cell takes up 1 H2O, as free molecules at 0 K.", "surface_energy_J_per_m2": {"r²SCAN+rVV10": 1.465, "r²SCAN": 1.259, "PBEsol": 1.192, "LDA": 1.356, "one-shot HSE06": 1.198, "HSE06": 1.194, "spread_as_percent_of_the_main_value": 19}, "the_compound's_usual_phase": "monoclinic (P2₁/c)", "the_film's_energy_over_that_phase's_crystal_and_the_gases_meV_per_cation": {"r²SCAN+rVV10": 459.3, "r²SCAN": 416.0, "PBEsol": 397.4, "LDA": 432.5, "one-shot HSE06": 410.1, "HSE06": 409.3}, "its_own_crystal's_part_of_that_meV_per_cation": {"r²SCAN+rVV10": 38.7, "r²SCAN": 54.6, "PBEsol": 55.2, "LDA": 43.3, "one-shot HSE06": 66.1, "HSE06": 66.5}, "energy_of_the_change_from_the_bare_film_eV": {"for": "each pair of charges", "r²SCAN+rVV10": -3.41, "r²SCAN": -3.181, "PBEsol": -2.941, "LDA": -3.217, "one-shot HSE06": -2.78, "HSE06": -2.764, "methods_agree_on_the_sign": "yes"}}, "r²SCAN+rVV10_stress": {"about": "The film's stress beyond its crystal's, as the mean of its two faces. It's positive where a face would shrink, and x is along the cell's first axis.", "surface_stress_N_per_m": {"xx": 0.67, "yy": 5.55, "xy": -1.43}}, "r²SCAN+rVV10_polarisation": {"the_crystal's_bound_charge_by_formal_charges": "0.87 e on each face of the cell (38 μC/cm²), positive on the bottom", "opposite_charge_of_the_moved_ions_e": 1, "cations'_mean_shift_against_the_anions_along_x_y_and_the_normal_A": {"in_the_crystal": [0.0, -0.211, -0.197], "in_the_film's_middle": [0.004, -0.236, -0.232]}, "about_that_shift": "The film's is the crystal's, plus the mean change in each middle cation's offset from the centre of the 8 anions that are its nearest in the unstrained crystal.", "that_shift_in_the_middle_along_the_crystal's_as_percent_of_it": 115}, "levels_eV": {"the_top's_vacuum_over_the_bottom's": {"r²SCAN+rVV10": -0.14, "r²SCAN": -0.15, "PBEsol": -0.11, "LDA": -0.07, "HSE06": -0.23}, "about_the_edges": "Against the vacuum beside each face. The film's own edges are its last filled and first empty levels, wherever in the film they lie. The crystal's edges are those of the bulk, placed by the mean potential at the middle layers' cations, so they leave out surface states and confinement.", "the_film's_own_edges": {"r²SCAN+rVV10": {"top": {"ionisation_energy": 6.11, "electron_affinity": 1.73}, "bottom": {"ionisation_energy": 6.26, "electron_affinity": 1.88}, "gap": 4.38}, "one-shot HSE06": {"top": {"ionisation_energy": 6.85, "electron_affinity": 1.32}, "bottom": {"ionisation_energy": 7.0, "electron_affinity": 1.47}, "gap": 5.53}, "HSE06": {"top": {"ionisation_energy": 6.72, "electron_affinity": 1.38}, "bottom": {"ionisation_energy": 6.95, "electron_affinity": 1.61}, "gap": 5.34}}, "the_crystal's_edges": {"r²SCAN+rVV10": {"top": {"ionisation_energy": 6.13, "electron_affinity": 1.63}, "bottom": {"ionisation_energy": 6.28, "electron_affinity": 1.78}, "gap": 4.5}, "one-shot HSE06": {"top": {"ionisation_energy": 6.88, "electron_affinity": 1.16}, "bottom": {"ionisation_energy": 7.03, "electron_affinity": 1.31}, "gap": 5.72}, "HSE06": {"top": {"ionisation_energy": 6.77, "electron_affinity": 1.14}, "bottom": {"ionisation_energy": 7.0, "electron_affinity": 1.36}, "gap": 5.63}}, "change_in_the_crystal's_ionisation_energy_from_the_bare_film_as_the_faces'_mean": {"r²SCAN+rVV10": -0.45, "one-shot HSE06": -0.45, "HSE06": -0.48, "methods_agree_on_the_sign": "yes"}}, "r²SCAN+rVV10_structure": {"about": "Coordinations are Hoppe's effective ones, with their weighted bond lengths. An anion's charge is Bader's, with its hydrogens'. A face's anions are those down to 1.2 Å under its outer layer of cations.", "space_group_within_0.05_A": "P1", "its_cut_leaves_two_like_faces": false, "the_crystal": {"coordination": 6.8, "bond_A": 2.139, "bader_charge_e": 2.67, "anions": ["4 O on 3 cations at 2.11 Å, -1.33 e", "4 O on 4 cations at 2.18 Å, -1.34 e"]}, "layers_of_cations_from_the_top": {"coordination": [5.0, 6.5, 6.8, 6.8, 6.7, 6.8, 6.8, 5.2], "bond_A": [2.071, 2.134, 2.139, 2.141, 2.142, 2.152, 2.169, 2.075], "bader_charge_e": [2.6, 2.67, 2.67, 2.67, 2.67, 2.67, 2.65, 2.61]}, "spacings_between_them_A": [1.631, 1.908, 1.785, 1.824, 1.823, 1.84, 1.648], "their_changes_from_the_crystal's_percent": [-10.3, 4.9, -1.8, 0.3, 0.2, 1.2, -9.4], "each_face's_anions_and_any_foreign_ones_inside": {"top": ["1 O on 2 cations at 1.98 Å, -1.24 e", "3 O on 3 cations at 2.15 Å, -1.32 e", "1 OH on 2 cations at 2.23 Å, -0.71 e"], "bottom": ["1 O on 2 cations at 2.02 Å, -1.28 e", "3 O on 3 cations at 2.17 Å, -1.33 e", "1 OH on 2 cations at 2.22 Å, -0.70 e"]}, "cell_A": [[5.039, 0.0, 0.0], [0.0, 7.304, 0.0], [0.0, 0.0, 28.9]], "fractional_positions": {"H": "0.0935 0.9810 0.7585; 0.8078 0.2044 0.2415", "O": "0.9011 0.9814 0.7567; 0.5694 0.4709 0.7287; 0.0675 0.6076 0.7209; 0.4644 0.9986 0.7203; 0.0645 0.2310 0.6902; 0.4592 0.7300 0.6619; 0.9200 0.8601 0.6597; 0.5307 0.2528 0.6575; 0.9339 0.4950 0.6269; 0.5426 0.9906 0.5991; 0.0765 0.1191 0.5966; 0.4650 0.5094 0.5952; 0.0720 0.7560 0.5644; 0.4592 0.2502 0.5357; 0.9223 0.3807 0.5331; 0.5392 0.7679 0.5329; 0.9207 0.0180 0.5033; 0.5447 0.5076 0.4728; 0.0846 0.6461 0.4717; 0.4560 0.0287 0.4692; 0.0883 0.2762 0.4414; 0.9131 0.9191 0.4113; 0.4616 0.7746 0.4108; 0.5511 0.2834 0.4031; 0.9179 0.5461 0.3830; 0.0837 0.2015 0.3493; 0.4479 0.5601 0.3455; 0.5491 0.0294 0.3400; 0.1016 0.8437 0.3276; 0.8636 0.5491 0.2926; 0.4063 0.3229 0.2786; 0.8797 0.1539 0.2695; 0.3554 0.8293 0.2528", "Hf": "0.7147 0.2178 0.7196; 0.2571 0.4802 0.6686; 0.7307 0.7310 0.6007; 0.2674 0.9932 0.5381; 0.7342 0.2495 0.4738; 0.2735 0.5080 0.4141; 0.7522 0.7715 0.3553; 0.2525 0.0593 0.2891", "Zr": "0.7384 0.7448 0.7175; 0.2697 0.0027 0.6557; 0.7346 0.2679 0.5916; 0.2680 0.5241 0.5307; 0.7346 0.7862 0.4687; 0.2714 0.0483 0.4023; 0.7270 0.3211 0.3338; 0.2451 0.6013 0.2859"}}, "notes_on_the_results": {"doubts": ["The bare film that its change counts from is only metastable, 0.21 J/m² over one that has left the phase, in r²SCAN+rVV10."]}, "run_times": ["a crystal's r²SCAN+rVV10 relaxation in VASP, with steps from PET-MAD, 2 runs (12 atoms): 255 to 281 s each on 16 vCPUs (AMD EPYC, Intel Xeon).", "a search of the faces with the learned potential PET-MAD, 5 runs (48 to 51 atoms): 270 to 486 s each on 16 vCPUs (AMD EPYC, Intel Xeon).", "a film's r²SCAN+rVV10 relaxation in VASP, with steps from PET-MAD, 8 runs (48 to 51 atoms): 386 to 1,364 s each on 16 vCPUs (AMD EPYC, Intel Xeon).", "relaxations with the learned potential PET-MAD, 6 runs (48 to 51 atoms): 31 to 87 s each on 8 vCPUs (AMD EPYC, Intel Xeon).", "a film's single points in VASP, in r²SCAN+rVV10, r²SCAN, PBEsol and the LDA, with Bader's charges by critic2, 2 runs (48 to 51 atoms): 560 to 1,227 s each on 16 vCPUs (AMD EPYC).", "a film's one-shot HSE06 single point in VASP, after one in r²SCAN+rVV10, 2 runs (48 to 51 atoms): 612 to 1,015 s each on 16 vCPUs (AMD EPYC).", "a film's HSE06 single point in VASP, after one in r²SCAN+rVV10, 2 runs (48 to 51 atoms): 4,693 to 5,408 s each on 32 vCPUs (AMD EPYC, Intel Xeon).", "a crystal's single points in VASP, in r²SCAN+rVV10, r²SCAN, PBEsol and the LDA, with Bader's charges by critic2 (12 atoms): 143 s on 8 vCPUs (Intel Xeon).", "a crystal's one-shot HSE06 single point in VASP, after one in r²SCAN+rVV10, 3 runs (12 atoms): 174 to 288 s each on 8 vCPUs (AMD EPYC).", "a crystal's HSE06 single point in VASP, after one in r²SCAN+rVV10, 3 runs (12 atoms): 929 to 1,161 s each on 32 vCPUs (AMD EPYC).", "a crystal's single points in VASP, in r²SCAN+rVV10, r²SCAN, PBEsol and the LDA, with Bader's charges by critic2, 2 runs (12 atoms): 169 to 322 s each on 16 vCPUs (AMD EPYC).", "a molecule's r²SCAN+rVV10 relaxation in VASP, and its single points in the other functionals (3 atoms): 457 s on 16 vCPUs (AMD EPYC)."]}